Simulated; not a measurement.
{"formula": "Hg2CdF6", "space_group": "P4_2/mnm", "property": "spin–orbit splittings at the band edges", "method": {"name": "r²SCAN with spin–orbit coupling", "program": "dft", "known_error": "In our tests on 11 semiconductors with no atom heavier than tellurium, r²SCAN's split-off energies were typically 5% under the measured ones (in Carrier and Wei, arXiv:cond-mat/0403409), while its gaps are usually too narrow, and its spin splittings have had only one test against measurement (Sakano et al., arXiv:1205.3005)."}, "notes": ["The bands, and so the gap, were made self-consistent with spin–orbit coupling, with no atom moved.", "The crystal has an inversion, which with time reversal keeps every level twofold, so no band's spins are split.", "The remaining notes are on the crystal's structure and ground state.", "The gap of a halide in r²SCAN is typically 25 to 35% too narrow, by our tests.", "With spin–orbit coupling a gap in r²SCAN is usually too narrow, so it needn't be nearer the real one than the gap without."], "structure": {"cell": {"a": 5.158, "c": 10.941}, "sites": [["Hg", "4e", 0, 0, 0.3334], ["Cd", "2a", 0, 0, 0], ["F", "4f", 0.3024, 0.3024, 0], ["F", "8j", 0.3097, 0.3097, 0.3385]], "relaxed_in": "r²SCAN", "starting_structure": "a calculated one from the Alexandria database"}, "values": {"r²SCAN_gap_without_the_coupling_eV": 1.55, "r²SCAN_gap_with_the_coupling_eV": 1.4, "valence_top_at": "Γ", "conduction_bottom_at": "Γ", "valence_spin_splitting_meV": 0, "valence_spin_splitting_coefficient_α_eV_Å": 0, "conduction_spin_splitting_meV": 0, "conduction_spin_splitting_coefficient_α_eV_Å": 0}, "ground_state": {"method": "r²SCAN", "program": "dft", "energy_above_hull_meV_per_atom": 54, "magnetic_order": "none"}, "notes_on_the_results": {"notes": ["Without the coupling, neither edge is a threefold level that lies clear of the other bands, so no split-off energy is given."]}, "run_times": {"this_property": ["r²SCAN+SOC single point with band energies (18 atoms, 75 k-points, with a search for the band edges over many further k-points): 23 s on 16 vCPUs (Intel Xeon)."]}}